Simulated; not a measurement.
{"material": "Cmcm BaPd(010) on P6/mmm TaB₂(10-11)", "family": "joints between two conductors", "design": {"substrate": "TaB2", "film": "BaPd", "fit": 1}, "method": "One abrupt interface between two stoichiometric slabs in vacuum, at 0 K, with the film strained to the substrate. Indices are on the axes of each space group's standard setting. Each crystal was relaxed beforehand in r²SCAN+rVV10 in VASP. The learned potential PET-MAD ranked its faces and endings, and with D3 chose the arrangement, and but for magnetic metals and some other magnets set the film's thinning and inner displacements and each slab's far face, which DFT holds as they are. r²SCAN+rVV10 in our DFT code (PAW, 480 eV, dipole correction) relaxed up to 6 Å on each side of the interface, and the same atoms of each slab alone, for up to three pairs of endings. The values are those of the pair with the highest work of separation less the cost of its two cuts, which is the potential's less what the bare slabs gain in DFT.", "check_against_measurements": {"summary": "The works were compared with published values for 30 pairs. The 6 pairs of solid elements, whose values rest on estimated surface energies, were 0.27 J/m² off (root mean square), but the 24 of a metal on a carbide, nitride or boride, mostly measured as liquid drops and then raised by 28% (the median by which the solid metals' calculated surface energies exceed their liquids' measured surface tensions), were 1.3 J/m² too high on average, and their differences hardly beat predicting none (1.15 against 1.26 J/m²). The work functions of 41 faces, nearly all of elements, were 0.31 eV off, and 0.11 eV too low on average. Works between other compounds, and the distance, are unchecked. About a fifth of the library was added after this comparison: most of its magnets, ordered alloys and semimetals, every crystal of over 24 atoms, and those with Pr, Nd or a noble gas.", "properties": {"work of separation": {"bar": "missed, with an error in a change of 1.18 J/m², against a bar of 0.45 and 1.44 for predicting no change", "least_change_taken_as_resolved": "1.45 J/m²"}, "contact potential": {"bar": "missed, with an error in a change of 0.41 eV, against a bar of 0.30 and 0.82 for predicting no change", "least_change_taken_as_resolved": "0.45 eV"}}}, "warnings": ["Nothing tests how far the two crystals would react in time, or whether this interface could be grown. Other faces, endings or oxygen contents can give very different values."], "substrate": {"formula": "TaB2", "space_group": "P6/mmm", "lattice_lengths_A": [3.082, 3.082, 3.31], "face": "(10-11)", "cells_in_the_ending": 1, "outer_planes_before_relaxing": "B, Ta at 0.3 Å, B at 0.7 Å, B at 2.1 Å", "on_the_relaxed_bare_face": "each element's outermost atom lies at a depth of 0.0 Å for B and 0.4 Å for Ta", "bare_work_function_eV": 4.47}, "film": {"formula": "BaPd", "space_group": "Cmcm", "lattice_lengths_A": [4.395, 11.812, 4.611], "face": "(010)", "cells_in_the_ending": 1, "outer_planes_before_relaxing": "Ba, Pd at 0.8 Å, Pd at 2.5 Å", "on_the_relaxed_bare_face": "each element's outermost atom lies at a depth of 0.0 Å for Ba and 1.0 Å for Pd", "note": "The lattice lengths are the unstrained crystal's, and the bare levels the strained film's.", "bare_work_function_eV": 2.08}, "fit": "2 cells of BaPd(010) on 3 of TaB₂(10-11), with [101] along [1-10-1], in 39.3 Å² and 70 atoms; the film is strained by +0.3% and −3.2% in the plane and +2.0% along its normal", "values": {"work_of_separation_J_per_m2": 1.35, "shortest_distance_across_A": 2.87, "contact_potential_eV": -2.39}, "standard_errors": {}, "definitions": {"work_of_separation_J_per_m2": "The energy to part the interface into two relaxed slabs, with the film still strained.", "shortest_distance_across_A": "The shortest distance between an atom of the substrate and one of the film.", "contact_potential_eV": "The film's work function less the substrate's, on the bare faces that join."}, "search": ["the learned potential PET-MAD, with D3's dispersion, relaxed 32 placings, and has a work of separation of 1.57 J/m² for this one", "TaB₂ ends, before relaxing and in one cell of its face, in B, Ta at 0.3 Å, B at 0.7 Å, B at 2.1 Å", "BaPd ends, before relaxing and in one cell of its face, in Ba, Pd at 0.8 Å, Pd at 2.5 Å"], "other_endings": [], "bonding": "shortest distance across 2.87 Å (Ba–B, the film's atom first); contacts within 1.17 times their covalent radii and 0.7 Å of both atoms' shortest: Ba–B 15.3 per nm² at 2.87–3.44 Å", "structure": {"cell_A": [[-4.623, -4.252, 0.0], [4.623, -4.252, 0.0], [0.0, 0.0, 36.0]], "symbols": "B Ta B B Ta B B Ta B B Ta B B Ta B B Ta B B Ta B B Ta B B Ta B B Ta B B Ta B B Ta B B Ta B B Ta B B Ta B B Ta B B Ta B B Ta B Ba Pd Pd Ba Ba Pd Pd Ba Ba Pd Pd Ba Ba Pd Pd Ba", "substrate_atoms": 54, "positions_from_the_learned_potential_A": [[-1.54, -2.41, 6.57], [0.0, -4.19, 6.98], [0.0, -1.76, 6.85], [0.0, -0.67, 8.61], [-1.54, -2.48, 8.97], [3.08, -4.33, 9.29], [0.0, -3.18, 10.68], [0.0, -0.77, 11.02], [-1.54, -2.62, 11.37], [-1.54, -1.5, 12.76], [-0.0, -3.35, 13.1], [0.0, -0.95, 13.45], [-1.54, -4.06, 14.84], [-1.55, -1.65, 15.17], [-0.0, -3.47, 15.51], [-0.0, -2.38, 17.2], [-1.53, -4.19, 17.15], [-1.54, -1.73, 17.51], [1.54, -2.41, 6.57], [3.08, -4.19, 6.98], [-1.54, -6.01, 6.85], [-1.54, -4.92, 8.61], [1.54, -2.48, 8.97], [-3.08, -4.33, 9.29], [3.08, -3.18, 10.68], [-1.54, -5.02, 11.02], [1.54, -2.62, 11.37], [1.54, -1.5, 12.76], [3.08, -3.35, 13.11], [-1.54, -5.2, 13.45], [1.54, -4.06, 14.84], [1.54, -1.65, 15.17], [3.08, -3.47, 15.53], [-1.54, -6.63, 17.13], [1.53, -4.19, 17.15], [1.54, -1.72, 17.51], [0.0, -6.67, 6.57], [-3.08, -4.19, 6.98], [1.54, -6.01, 6.85], [1.54, -4.92, 8.61], [0.0, -6.73, 8.97], [0.0, -4.33, 9.29], [-3.08, -3.18, 10.68], [1.54, -5.02, 11.02], [0.0, -6.87, 11.37], [-0.0, -5.76, 12.76], [-3.08, -3.35, 13.11], [1.54, -5.2, 13.45], [-0.0, -8.32, 14.85], [-0.0, -5.91, 15.18], [-3.09, -3.47, 15.53], [1.54, -6.63, 17.13], [-0.0, -8.45, 17.2], [-0.0, -6.0, 17.6], [-0.02, -0.13, 29.43], [-2.33, -2.26, 28.44], [-0.03, -2.25, 26.9], [2.28, -4.39, 26.06], [-0.03, -2.26, 23.42], [2.23, -4.37, 22.66], [-0.04, -0.16, 21.13], [2.42, -2.25, 20.14], [-0.02, -4.38, 29.43], [2.29, -2.26, 28.44], [-0.03, -6.51, 26.9], [-2.34, -4.39, 26.06], [-0.03, -6.49, 23.43], [-2.31, -4.37, 22.66], [-0.04, -4.29, 20.95], [2.15, -6.5, 20.14]], "relaxed_positions_A": [[-1.54, -2.41, 6.57], [0.0, -4.19, 6.98], [0.0, -1.76, 6.85], [0.0, -0.67, 8.61], [-1.54, -2.48, 8.97], [3.08, -4.33, 9.29], [0.0, -3.18, 10.68], [0.0, -0.77, 11.02], [-1.54, -2.62, 11.37], [-1.54, -1.5, 12.76], [-0.0, -3.35, 13.1], [-0.0, -0.93, 13.46], [-1.54, -4.04, 14.86], [-1.54, -1.62, 15.17], [-0.0, -3.45, 15.51], [-0.0, -2.33, 17.3], [-1.51, -4.15, 17.16], [-1.55, -1.7, 17.53], [1.54, -2.41, 6.57], [3.08, -4.19, 6.98], [-1.54, -6.01, 6.85], [-1.54, -4.92, 8.61], [1.54, -2.48, 8.97], [-3.08, -4.33, 9.29], [3.08, -3.18, 10.68], [-1.54, -5.02, 11.02], [1.54, -2.62, 11.37], [1.54, -1.5, 12.76], [3.08, -3.35, 13.1], [-1.54, -5.19, 13.46], [1.54, -4.03, 14.86], [1.54, -1.62, 15.17], [3.08, -3.45, 15.54], [-1.54, -6.58, 17.14], [1.51, -4.15, 17.16], [1.54, -1.7, 17.53], [0.0, -6.67, 6.57], [-3.08, -4.19, 6.98], [1.54, -6.01, 6.85], [1.54, -4.92, 8.61], [0.0, -6.73, 8.97], [0.0, -4.33, 9.29], [-3.08, -3.18, 10.68], [1.54, -5.02, 11.02], [0.0, -6.87, 11.37], [0.0, -5.76, 12.76], [-3.08, -3.35, 13.1], [1.54, -5.19, 13.46], [-0.0, -8.3, 14.88], [-0.0, -5.88, 15.17], [-3.09, -3.45, 15.54], [1.54, -6.58, 17.14], [-0.0, -8.42, 17.22], [-0.0, -5.98, 17.61], [-0.02, -0.1, 29.51], [-2.33, -2.23, 28.53], [-0.03, -2.22, 26.99], [2.28, -4.35, 26.14], [-0.03, -2.23, 23.5], [2.25, -4.34, 22.7], [-0.03, -0.14, 21.13], [2.42, -2.2, 20.21], [-0.02, -4.35, 29.51], [2.29, -2.23, 28.53], [-0.03, -6.47, 26.99], [-2.34, -4.35, 26.14], [-0.03, -6.46, 23.52], [-2.31, -4.34, 22.7], [-0.03, -4.26, 20.97], [2.15, -6.45, 20.21]], "largest_force_eV_per_A": 0.019}, "run_times": ["structure search with the learned potential PET-MAD and D3 (70 atoms): 81 s on 16 vCPUs (Intel Xeon).", "r²SCAN+rVV10 relaxation of a slab in our DFT code, 2 runs (16 to 70 atoms): 70 to 897 s each on 16 vCPUs (Intel Xeon).", "r²SCAN+rVV10 single point of a slab in our DFT code, 2 runs (16 to 70 atoms): 60 to 278 s each on 16 vCPUs (AMD EPYC).", "r²SCAN+rVV10 relaxation of a slab in our DFT code (54 atoms): 56 s on 16 vCPUs (AMD EPYC).", "r²SCAN+rVV10 single point of a slab in our DFT code (54 atoms): 18 s on 16 vCPUs (AMD EPYC)."]}